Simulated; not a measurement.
{"formula": "Sc3CNS", "space_group": "P-3m1", "property": "plasma frequency and Fermi velocity", "method": {"name": "r²SCAN", "program": "The DFT code and BoltzTraP2 26.3.1", "known_error": "In our tests on 28 metals, its plasma frequencies missed the measured ones by 13% in the median and were mostly too high, most of all in the magnets Fe and FeSn, at 1.7 and 2.6 times the measured."}, "notes": ["BoltzTraP2 interpolated the bands from 6871 irreducible k-points. The sums over the Fermi surface are at 300 K, without spin–orbit coupling. The plasma frequency is Drude's, unscreened. All electrons are taken to have one mean free path λ, which isn't calculated. Correlations that make electrons heavier are left out.", "These are the figures of the magnetic order that is given, and can change much with that order."], "caution": "Some of these results are doubtful; see the notes after them.", "structure": {"cell": {"a": 3.346, "c": 17.237}, "sites": [["Sc", "1a", 0, 0, 0], ["Sc", "1b", 0, 0, 0.5], ["Sc", "2d", "1/3", "2/3", 0.1437], ["Sc", "2d", "1/3", "2/3", 0.3513], ["C", "2d", "1/3", "2/3", 0.5825], ["N", "2d", "1/3", "2/3", 0.9244], ["S", "2c", 0, 0, 0.2417]], "relaxed_in": "r²SCAN", "starting_structure": "a calculated one from the Open Quantum Materials Database"}, "values": {"plasma_frequency_eV": 2.49, "rms_fermi_velocity_1e5_m_per_s": 3.63, "resistivity_times_mean_free_path_1e-16_ohm_m2": 31.9, "lowest_plasma_frequency_eV": 0.19, "highest_plasma_frequency_eV": 3.05, "resistivity_times_mean_free_path_along_best_axis_1e-16_ohm_m2": 21.3, "resistivity_times_mean_free_path_along_worst_axis_1e-16_ohm_m2": null, "spin_polarisation_of_current_percent": -18}, "ground_state": {"method": "r²SCAN", "program": "dft", "energy_above_hull_meV_per_atom": 120, "magnetic_order": "ferromagnetic", "kind_of_order_is_decided_in_this_method": false}, "notes_on_the_results": {"notes": ["The plasma frequency is 3.05 eV in the ab plane and 0.19 along c, with a root mean square of 2.49.", "The resistivity times λ is 21.3 × 10⁻¹⁶ Ω m² in the ab plane and 4300 along c, with a harmonic mean of 31.9. A product of over 999 isn't given as a value, since it is only rough, and the k-mesh's noise can make it far too low.", "The mean plasma frequency is 1.60 eV for the majority spin and 1.91 eV for the minority spin, which add in squares. In these sums the two spins have 0.11 and 0.15 states per eV and atom, with root-mean-square velocities of 3.58 and 3.66 × 10⁵ m/s. With one relaxation time, the current's spin polarisation is 18%, in favour of the minority spin.", "A plasma frequency under 0.2 eV may be mostly the k-mesh's noise.", "The remaining notes are on the crystal's structure and ground state.", "The magnetic order is undecided, since no order with opposed spins was tried. DFT often gives a metal weak moments that the real one lacks, so this one's may not be real."]}, "run_times": {"this_property": ["r²SCAN single point with band energies, 20 runs (12 atoms, 576 k-points, spin-polarised): from 10 s (bands at 54 k-points) to 69 s (bands at 776 k-points) on 16 vCPUs, summing to 12 min.", "BoltzTraP2, band interpolation and Boltzmann transport, 5 runs (12 atoms, 10 bands): from 5 s (348 irreducible k-points) to 33 s (2,327 irreducible k-points) on 4 vCPUs (Intel Xeon), summing to 63 s.", "BoltzTraP2, band interpolation and Boltzmann transport (12 atoms, 10 bands, 6,871 irreducible k-points): 3.0 min on 32 vCPUs (Intel Xeon).", "Together these used 4.8 vCPU-hours."]}}